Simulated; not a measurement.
{"formula": "K3TeO4F", "space_group": "P-43m", "property": "effective masses", "method": {"name": "r²SCAN without spin–orbit coupling or phonons, as the bare bands' conductivity masses, averaged over each edge's carriers at 300 K", "program": "The DFT code and BoltzTraP2 26.3.1", "known_error": "We have no test on bands as narrow as its holes', whose masses depend strongly on the functional, and whose real carriers often hop as small polarons, while in our tests the electrons' masses of 12 semiconductors were 8% off HSE06's."}, "notes": ["The distance to the next band is the least at one k-point, among the states within 0.1 eV of the edge.", "The remaining notes are on the crystal's structure and ground state.", "The gap in r²SCAN is typically 20 to 30% too narrow, by our tests."], "values": {"electron_mass_mₑ": 0.8, "electron_density_of_states_mass_mₑ": 0.78, "effective_density_of_conduction_states_at_300_K_per_cm3": 1.7e+19, "conduction_bottom_at": "Γ", "distance_to_the_next_conduction_band_eV": 3.54, "hole_mass_mₑ": 10, "hole_density_of_states_mass_mₑ": 34, "effective_density_of_valence_states_at_300_K_per_cm3": 4.9e+21, "valence_top_at": "X", "distance_to_the_next_valence_band_eV": 0.0}, "structure": {"cell": {"a": 5.662}, "sites": [["K", "3c", 0, 0.5, 0.5], ["Te", "1a", 0, 0, 0], ["O", "4e", 0.1856, 0.1856, 0.1856], ["F", "1b", 0.5, 0.5, 0.5]], "relaxed_in": "r²SCAN", "starting_structure": "a calculated one, made by putting other elements into a structure from the Materials Project or the Crystallography Open Database and relaxing it with the learned potential PET-OMat"}, "ground_state": {"method": "r²SCAN", "program": "dft", "energy_above_hull_meV_per_atom": 49, "magnetic_order": "none"}, "notes_on_the_results": {"notes": ["The valence band comes within 0.02 eV of its top at Γ too.", "Two bands meet at the valence top, to within 5 meV."]}, "run_times": {"this_property": ["r²SCAN single point with band energies, 4 runs (9 atoms, 54 k-points): from 6 s (bands at 1 k-point) to 20 s (bands at 89 k-points) on 4 vCPUs (Intel Xeon), summing to 47 s.", "r²SCAN single point with band energies, 2 runs (9 atoms, 54 k-points, bands at 320 k-points): 18 to 23 s each on 16 vCPUs (Intel Xeon).", "BoltzTraP2, band interpolation and Boltzmann transport (9 atoms, 7 bands, 112 irreducible k-points): 5 s on 4 vCPUs (AMD EPYC).", "Together these used 14 vCPU-minutes."]}}